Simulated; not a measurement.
{"material": "amorphous Si₆₆Ca₃₄ oxynitride with 7% N", "nominal_atomic_percent": {"Ca": 13.06, "N": 4.31, "O": 57.28, "Si": 25.35}, "how_its_cells_were_made": "The learned potential PET-MAD-S 1.6 cooled 6 melts of about 100 atoms (starting temperature 3600 to 4100 K) at 79 to 91 K/ps, with its pressure corrected to DFT's, to 45% of their starting temperature, and then to 300 K in a few ps. VASP, in r²SCAN+rVV10 without spin, then relaxed each glass's atoms and volume at 0 K. Springs kept the hot anions from pairing. So fast a quench leaves more disorder than a real glass has, and the composition may really crystallise or unmix.", "cell": "Number 1 of 6. One cell's values scatter about the glass's.", "atoms_in_the_cell": {"Ca": 13, "N": 4, "O": 57, "Si": 25}, "structure": {"method": "A learned potential's quench, last relaxed in r²SCAN+rVV10 by our DFT code.", "cubic_cell_side_angstrom": 11.23, "positions_angstrom": {"Ca": [[2.13, 2.67, 6.27], [3.91, 5.69, 3.27], [1.17, 4.66, 9.6], [5.35, 3.98, 6.08], [8.33, 0.93, 10.02], [5.39, 3.3, 0.18], [1.17, 1.05, 11.16], [9.3, 6.57, 7.86], [0.38, 10.36, 8.38], [4.71, 7.62, 6.58], [9.64, 0.37, 5.5], [2.07, 9.16, 1.92], [4.04, 10.78, 7.18]], "N": [[7.16, 0.22, 8.06], [7.64, 5.08, 8.37], [6.5, 5.86, 2.48], [9.63, 8.83, 10.8]], "O": [[2.65, 8.82, 7.81], [9.36, 2.91, 8.7], [3.71, 4.32, 10.15], [3.15, 6.7, 5.25], [6.68, 5.51, 11.0], [0.79, 2.24, 2.17], [11.03, 4.75, 2.08], [3.34, 8.9, 10.41], [2.54, 0.42, 5.84], [3.4, 1.39, 2.76], [5.07, 1.56, 6.71], [8.93, 5.98, 1.06], [0.54, 3.32, 11.15], [5.69, 9.09, 8.0], [10.63, 6.34, 9.58], [0.09, 7.08, 0.78], [7.75, 1.55, 2.8], [2.3, 9.17, 4.42], [4.18, 10.18, 2.61], [0.75, 2.95, 8.2], [5.93, 6.12, 5.13], [10.52, 0.9, 7.31], [10.13, 0.8, 3.21], [7.4, 1.0, 5.4], [0.29, 10.26, 0.97], [2.04, 7.14, 2.95], [5.26, 6.3, 8.94], [0.5, 10.13, 5.95], [1.24, 11.2, 3.55], [5.43, 8.09, 3.42], [2.29, 11.2, 9.39], [9.84, 9.12, 4.77], [7.05, 2.78, 9.86], [6.41, 10.7, 3.58], [3.17, 11.11, 0.54], [2.69, 6.51, 9.21], [7.7, 7.42, 9.41], [5.57, 2.16, 3.97], [4.32, 3.78, 2.12], [4.75, 9.68, 5.36], [0.92, 8.42, 9.83], [7.26, 2.83, 7.14], [9.6, 2.6, 1.31], [10.19, 6.96, 3.18], [4.91, 10.94, 9.6], [5.45, 1.09, 1.11], [0.6, 7.46, 5.37], [7.23, 7.89, 0.68], [10.3, 8.51, 7.34], [9.31, 9.22, 2.26], [3.51, 3.53, 4.58], [10.72, 0.96, 9.76], [9.06, 0.08, 0.89], [0.37, 2.12, 4.89], [7.25, 9.91, 10.17], [7.86, 7.72, 4.12], [3.73, 4.68, 7.5]], "Si": [[3.92, 5.34, 8.95], [3.48, 10.54, 10.24], [2.03, 7.52, 4.52], [5.18, 9.64, 3.84], [0.44, 1.39, 3.51], [6.7, 1.02, 3.92], [10.94, 8.69, 5.91], [10.89, 7.62, 10.5], [10.71, 1.99, 8.47], [7.29, 6.28, 1.11], [9.1, 1.25, 2.04], [9.25, 8.24, 3.53], [6.49, 6.86, 3.8], [11.09, 3.32, 1.33], [6.8, 6.01, 9.43], [1.77, 10.6, 4.98], [7.94, 8.51, 10.6], [6.28, 10.27, 8.85], [4.22, 0.38, 1.76], [9.97, 9.89, 0.93], [4.15, 2.74, 3.32], [7.79, 3.44, 8.59], [2.46, 8.13, 9.23], [10.36, 6.19, 1.77], [6.64, 1.31, 6.92]]}}, "density": {"method": "The volume that VASP's r²SCAN+rVV10 gave after the learned potential's quench.", "known_error": "It was 4% from the measured density (root mean square) in 45 oxide glasses and dense films.", "g_per_cm3": 2.57}, "thermal_conductivity": {"method": "Calculated by the harmonic theory of Allen and Feldman, in r²SCAN+rVV10 without spin, by our plane-wave PAW DFT code. That relaxed the cell's atoms again at its volume, to 0.003 eV/Å, and found its force constants by perturbation theory, at 500 eV and Γ. They were interpolated to 4×4×4 wavevectors, with the long-ranged forces of the Born charges. A mode's diffusivity sums its couplings to the others by the heat flux, and we gave that sum's delta function a Gaussian's standard deviation of 1.4 meV, which is four spacings of the lower half of the modes. The modes have Bose–Einstein statistics, and the structure is frozen at every temperature. Anharmonicity, the long free paths of sound waves, any electrons' heat and a film's interfaces are left out.", "known_error": "It usually reads low, and it failed its check on films. For about 55 bulk oxide glasses at room temperature, it gave a median 0.8 of the measured value, and 0.65 to 1.1 for eight in ten. About a quarter of those were measured as diffusivities, which we multiplied by our own heat capacities. For 19 oxide and nitride films the median was 0.8 too, but that range was 0.5 to 1.6, and it predicted the changes between one laboratory's films no better than assuming none. In–Zn and In–Ga–Zn oxides read 0.45 to 0.75, and no oxide of Hf or Zr could be checked. Other temperatures are nearly unchecked, and the cold values can be much lower still, as Si₃N₄'s was at 100 K.", "at_300_k_w_per_m_k": 0.809, "along_x_y_and_z_at_300_k_w_per_m_k": [0.814, 0.858, 0.754], "by_temperature_w_per_m_k": {"100 K": 0.441, "150 K": 0.593, "200 K": 0.692, "250 K": 0.759, "300 K": 0.809, "400 K": 0.875, "500 K": 0.916, "600 K": 0.943}}, "dielectric_response": {"method": "Perturbation theory in r²SCAN+rVV10 by our DFT code, on a shifted 2×2×2 mesh, with the ions' part from the harmonic modes at Γ. One soft mode can dominate that part in a cell.", "known_error": "These weren't themselves checked against measurements. In 356 oxide cells both constants were a median 2% above those of a method in VASP, whose static constant erred by about 25% against measured oxides. That one was 1.6 to 1.8 times too high for five of nine films with much La or Zr, and only 0.4 to 0.6 of the four highest measured constants, those of Nb₂O₅, SrTa₂O₆, LaLuO₃ and a bismuth borate.", "electronic_dielectric_constant": 2.54, "static_dielectric_constant": 7.62, "mean_born_charges_e": {"Ca": 2.35, "N": -2.02, "O": -1.74, "Si": 3.07}}, "run_times": ["r²SCAN+rVV10 relaxation, perturbation theory with a field and Allen–Feldman sums in our DFT code (99 atoms): 462 s on 16 vCPUs (AMD EPYC)."]}